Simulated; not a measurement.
{"material": "amorphous Hf₄₇Zr₄₀Ti₁₃ oxide", "nominal_atomic_percent": {"Hf": 15.67, "O": 66.67, "Ti": 4.33, "Zr": 13.33}, "how_its_cells_were_made": "The learned potential PET-MAD-S 1.6 cooled 6 melts of about 100 atoms (starting temperature 3800 to 4400 K) at 84 to 97 K/ps, with its pressure corrected to DFT's, to 45% of their starting temperature, and then to 300 K in a few ps. VASP, in r²SCAN+rVV10 without spin, then relaxed each glass's atoms and volume at 0 K. Springs kept the hot anions from pairing. So fast a quench leaves more disorder than a real glass has, and the composition may really crystallise or unmix.", "cell": "Number 2 of 6. One cell's values scatter about the glass's.", "atoms_in_the_cell": {"Hf": 15, "O": 66, "Ti": 5, "Zr": 13}, "structure": {"method": "A learned potential's quench, last relaxed in r²SCAN+rVV10 by our DFT code.", "cubic_cell_side_angstrom": 10.412, "positions_angstrom": {"Hf": [[1.22, 4.53, 7.59], [7.07, 1.61, 6.65], [9.32, 1.88, 3.39], [5.88, 6.65, 4.54], [8.76, 3.63, 9.16], [3.36, 1.31, 8.2], [3.44, 8.3, 10.13], [8.43, 4.46, 5.87], [10.39, 1.78, 6.56], [0.3, 9.38, 8.12], [0.75, 9.94, 0.86], [6.76, 10.26, 3.07], [0.59, 6.09, 4.22], [4.23, 3.98, 6.54], [8.21, 8.49, 10.04]], "O": [[4.2, 2.28, 9.91], [6.97, 10.04, 6.39], [8.98, 8.17, 8.04], [6.47, 3.48, 5.95], [1.56, 8.76, 9.62], [9.97, 8.03, 0.71], [7.94, 9.64, 1.4], [8.18, 3.82, 3.63], [9.76, 10.09, 6.39], [3.94, 9.71, 6.85], [3.63, 1.92, 6.09], [2.15, 5.0, 3.53], [4.88, 8.01, 1.12], [2.6, 9.8, 4.37], [7.79, 4.97, 7.86], [5.14, 4.37, 8.45], [8.53, 1.82, 7.98], [6.47, 7.67, 9.39], [2.33, 7.08, 1.27], [5.29, 3.07, 1.73], [0.63, 1.16, 4.61], [1.94, 7.48, 4.36], [4.11, 7.49, 8.36], [9.29, 5.67, 10.18], [4.29, 5.28, 0.54], [9.7, 6.21, 2.7], [8.72, 10.21, 3.87], [9.07, 3.38, 0.85], [4.89, 9.68, 3.3], [6.73, 5.06, 0.24], [9.74, 10.12, 9.74], [10.3, 5.47, 5.88], [7.1, 8.27, 3.92], [2.81, 3.32, 8.0], [1.9, 1.22, 0.14], [6.43, 7.8, 6.86], [3.49, 1.5, 3.35], [7.52, 1.67, 2.34], [7.73, 6.24, 5.38], [5.65, 0.49, 1.18], [0.4, 3.37, 9.34], [9.77, 3.69, 7.29], [1.37, 0.74, 7.72], [8.74, 2.22, 5.41], [7.1, 10.15, 9.4], [0.38, 3.25, 3.05], [4.4, 7.95, 4.94], [2.68, 3.21, 1.74], [4.36, 6.42, 2.91], [6.49, 5.38, 2.9], [6.1, 1.27, 4.52], [1.2, 6.19, 8.79], [6.96, 2.58, 9.93], [1.41, 8.45, 6.66], [2.83, 9.7, 1.43], [4.32, 3.83, 4.45], [0.46, 9.12, 2.73], [1.18, 4.97, 0.93], [5.43, 1.22, 7.74], [1.32, 3.22, 5.86], [4.1, 10.04, 9.41], [7.59, 7.12, 1.38], [9.73, 7.86, 4.7], [2.71, 5.49, 6.5], [10.26, 1.13, 1.69], [5.17, 5.81, 6.26]], "Ti": [[5.69, 6.39, 1.37], [2.83, 5.26, 1.8], [7.17, 0.97, 0.41], [5.35, 3.68, 10.28], [0.51, 6.45, 0.01]], "Zr": [[6.05, 3.19, 3.56], [0.68, 9.47, 4.78], [8.21, 8.43, 6.06], [8.97, 8.23, 2.7], [5.66, 9.41, 8.04], [2.2, 2.91, 4.03], [8.32, 5.05, 1.73], [4.22, 0.27, 5.04], [3.17, 7.52, 6.46], [0.77, 2.86, 0.87], [3.71, 1.32, 1.3], [6.15, 6.12, 8.11], [3.36, 8.32, 2.97]]}}, "density": {"method": "The volume that VASP's r²SCAN+rVV10 gave after the learned potential's quench.", "known_error": "It was 4% from the measured density (root mean square) in 45 oxide glasses and dense films.", "g_per_cm3": 7.59}, "thermal_conductivity": {"method": "Calculated by the harmonic theory of Allen and Feldman, in r²SCAN+rVV10 without spin, by our plane-wave PAW DFT code. That relaxed the cell's atoms again at its volume, to 0.003 eV/Å, and found its force constants by perturbation theory, at 500 eV and Γ. They were interpolated to 4×4×4 wavevectors, with the long-ranged forces of the Born charges. A mode's diffusivity sums its couplings to the others by the heat flux, and we gave that sum's delta function a Gaussian's standard deviation of 1.2 meV, which is four spacings of the lower half of the modes. The modes have Bose–Einstein statistics, and the structure is frozen at every temperature. Anharmonicity, the long free paths of sound waves, any electrons' heat and a film's interfaces are left out.", "known_error": "It usually reads low, and it failed its check on films. For about 55 bulk oxide glasses at room temperature, it gave a median 0.8 of the measured value, and 0.65 to 1.1 for eight in ten. About a quarter of those were measured as diffusivities, which we multiplied by our own heat capacities. For 19 oxide and nitride films the median was 0.8 too, but that range was 0.5 to 1.6, and it predicted the changes between one laboratory's films no better than assuming none. In–Zn and In–Ga–Zn oxides read 0.45 to 0.75, and no oxide of Hf or Zr could be checked. Other temperatures are nearly unchecked, and the cold values can be much lower still, as Si₃N₄'s was at 100 K.", "at_300_k_w_per_m_k": 0.983, "along_x_y_and_z_at_300_k_w_per_m_k": [0.996, 0.978, 0.974], "by_temperature_w_per_m_k": {"100 K": 0.438, "150 K": 0.641, "200 K": 0.794, "250 K": 0.904, "300 K": 0.983, "400 K": 1.08, "500 K": 1.13, "600 K": 1.17}}, "dielectric_response": {"method": "Perturbation theory in r²SCAN+rVV10 by our DFT code, on a shifted 2×2×2 mesh, with the ions' part from the harmonic modes at Γ. One soft mode can dominate that part in a cell.", "known_error": "These weren't themselves checked against measurements. In 356 oxide cells both constants were a median 2% above those of a method in VASP, whose static constant erred by about 25% against measured oxides. That one was 1.6 to 1.8 times too high for five of nine films with much La or Zr, and only 0.4 to 0.6 of the four highest measured constants, those of Nb₂O₅, SrTa₂O₆, LaLuO₃ and a bismuth borate.", "electronic_dielectric_constant": 5.02, "static_dielectric_constant": 25.5, "mean_born_charges_e": {"Hf": 5.22, "O": -2.59, "Ti": 4.97, "Zr": 5.22}}, "run_times": ["r²SCAN+rVV10 relaxation, perturbation theory with a field and Allen–Feldman sums in our DFT code (99 atoms): 678 s on 16 vCPUs (AMD EPYC)."]}